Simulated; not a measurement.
{"material": "amorphous Sn₃₄In₃₁Zn₃₀Hf₅ oxide", "family": "amorphous oxide semiconductors", "design": {"base": "Sn", "second": "Zn", "second_percent": 30, "third": "Hf", "third_percent": 5, "fourth": "In", "fourth_percent": 31}, "nominal_atomic_percent": {"Hf": 1.96, "In": 12.18, "O": 60.71, "Sn": 13.36, "Zn": 11.79}, "method": "One cell of this glass, which learned potentials quenched from the melt and DFT then relaxed. One cell's values scatter about the glass's. Springs kept the hot anions from pairing. So fast a quench leaves more disorder than a real glass has, and the composition may really crystallise or unmix. VASP then calculated the cells in r²SCAN+rVV10 at one k-point, without spin. A cell counts as relaxed if no force is over 0.15 eV/Å. A learned potential proposes how the ions follow a strain or a field, and directions in which it slides are pinned. That can leave one cell's modulus a fifth too high. The moduli are Voigt's averages, an upper bound. Neighbours are counted within 1.32 times the cation's usual distance to its three nearest anions, and their means are over the cations. The mean bond length averages each kind of bond's median. The formation energy is from the elements' crystals and molecules, whose runs had their own cutoff and k-meshes, with no correction. The electrons' responses are plain r²SCAN's. ε∞ is from our DFT code, by perturbation theory on a 3×3×3 mesh, with the cells as VASP had relaxed them. The ions' part of κ is VASP's, with Born charges from a finite field at one k-point. The spectrum is VASP's, of independent electrons on a 3×3×3 mesh, with the empty bands raised by HSE06's shift. Tauc's line is fitted where α is 30,000 to 200,000 per cm, and no gap is given where it ends well below the cells' lowest transitions. The index is at 633 nm, from our DFT code's ε∞, with that spectrum's dispersion.", "check_against_measurements": {"summary": "Against measurements on dense films and bulk glasses of oxides and oxynitrides, this method's mean error, and its root-mean-square error in a change, were: density 1% low and 5% (45 cases); Young's modulus 18% low and 21% (29 cases); index 1% high and 3% (34 cases); dielectric constant κ 3% low and 37% (76 cases); Tauc gap 13% low and 23% (31 cases, and 1 with no value). Over amorphous materials of all sorts, they were 1% high and 2% for 50 bond lengths, and 1% high and 13% for 53 coordination numbers. No formation energy or thermal conductivity was compared. Those cases had ε∞ from VASP's finite field at one k-point, so the index and κ with our DFT code's ε∞ haven't been compared with measurements.", "properties": {"density": {"bar": "met", "least_change_taken_as_resolved": "12%"}, "Young's modulus": {"bar": "missed, with an error in a change of 21% (23% among films), against a bar of 11% and 64% for predicting no change", "least_change_taken_as_resolved": "26%"}, "refractive index": {"bar": "missed, with an error in a change of 4.1% among films, against a bar of 3.5% and 19% for predicting no change", "least_change_taken_as_resolved": "7%"}, "dielectric constant κ": {"bar": "missed, with an error in a change of 37% (45% among films), against a bar of 15% and 90% for predicting no change", "least_change_taken_as_resolved": "57%"}, "mean bond length": {"bar": "missed, with an error in a change of 2.7% among films, against a bar of 2% and 22% for predicting no change", "least_change_taken_as_resolved": "4%"}, "mean coordination number": {"bar": "missed, with an error in a change of 13% (15% among films), against a bar of 10% and 69% for predicting no change", "least_change_taken_as_resolved": "17%"}}}, "atoms_in_the_cell": {"Hf": 2, "In": 12, "O": 60, "Sn": 13, "Zn": 12}, "density_g_per_cm3": 6.655, "youngs_modulus_gpa": 116.082, "mean_coordination": 5.308, "mean_bond_length_angstrom": 2.075, "formation_energy_ev_per_atom": -1.841, "static_dielectric_constant": 14.251, "refractive_index": 2.139, "bulk_modulus_gpa": 118.114, "shear_modulus_gpa": 43.437, "electronic_dielectric_constant": 4.341, "hse06_gap_between_levels_at_gamma_ev": 2.427, "failures": [], "structure_from_the_learned_potential": {"cubic_cell_side_angstrom": 10.796, "positions_angstrom": {"Hf": [[4.368, 4.794, 5.743], [2.091, 9.781, 7.142]], "In": [[4.758, 7.653, 6.886], [1.138, 3.985, 7.762], [6.081, 8.34, 9.866], [10.471, 2.265, 2.161], [9.836, 8.449, 6.471], [1.623, 6.239, 5.055], [3.264, 2.138, 2.705], [1.007, 10.698, 3.815], [6.332, 1.072, 1.729], [7.054, 10.413, 6.992], [4.434, 10.191, 4.329], [3.708, 5.499, 2.058]], "O": [[5.78, 5.742, 2.394], [0.502, 10.406, 5.994], [1.493, 1.201, 2.129], [10.453, 9.393, 2.695], [9.708, 4.551, 8.127], [2.031, 5.393, 9.126], [3.099, 0.653, 7.821], [3.178, 5.211, 4.046], [5.633, 9.857, 8.549], [0.817, 2.943, 9.72], [7.039, 7.799, 0.905], [7.443, 3.887, 9.956], [7.363, 6.59, 9.479], [8.561, 4.612, 4.176], [0.176, 4.238, 2.269], [0.312, 4.924, 5.972], [3.642, 9.261, 6.044], [8.451, 1.124, 6.015], [10.084, 1.132, 3.827], [6.256, 0.307, 5.031], [10.044, 7.21, 1.187], [2.788, 3.739, 1.303], [6.076, 1.537, 7.58], [8.027, 4.668, 1.656], [4.452, 7.351, 8.943], [5.321, 2.972, 1.938], [0.58, 0.012, 8.724], [7.679, 10.302, 2.371], [2.96, 3.624, 6.604], [10.386, 7.589, 8.615], [5.683, 8.568, 3.838], [2.423, 9.216, 3.034], [4.729, 2.798, 9.328], [1.422, 9.138, 0.406], [2.236, 6.623, 1.069], [8.901, 1.73, 8.722], [10.081, 5.02, 10.66], [0.622, 2.183, 6.845], [9.253, 1.945, 0.565], [5.24, 4.842, 7.651], [5.486, 3.463, 4.66], [7.53, 3.674, 6.631], [4.854, 5.306, 0.006], [6.622, 8.431, 6.634], [8.688, 6.74, 6.069], [8.539, 9.271, 4.973], [5.729, 6.284, 5.366], [4.48, 0.363, 2.436], [2.875, 1.005, 4.567], [3.136, 6.333, 6.573], [0.381, 6.736, 3.52], [1.035, 7.9, 6.314], [4.46, 8.679, 0.625], [3.358, 0.709, 10.575], [8.281, 7.197, 3.174], [6.437, 0.69, 10.52], [9.02, 9.923, 7.775], [7.508, 2.069, 3.218], [2.055, 8.63, 8.764], [9.151, 9.617, 10.724]], "Sn": [[8.276, 0.321, 4.145], [9.619, 5.66, 2.619], [9.111, 4.797, 6.162], [6.821, 5.615, 0.36], [0.05, 9.161, 9.742], [6.762, 4.003, 3.173], [1.029, 8.007, 2.073], [8.749, 8.696, 1.772], [6.44, 3.42, 8.318], [4.797, 0.78, 9.138], [7.192, 7.615, 4.866], [10.041, 0.853, 7.257], [9.514, 3.29, 9.863]], "Zn": [[9.273, 6.206, 9.334], [1.202, 4.695, 0.304], [8.368, 0.544, 10.236], [3.988, 5.416, 8.989], [3.183, 10.161, 1.227], [5.498, 8.016, 2.101], [4.383, 3.348, 0.252], [1.513, 6.882, 7.985], [3.031, 7.839, 10.353], [1.794, 1.307, 9.654], [2.515, 1.833, 6.268], [6.591, 2.175, 5.647]]}}, "structure_relaxed_by_dft": {"cubic_cell_side_angstrom": 10.781, "positions_angstrom": {"Hf": [[4.364, 4.787, 5.738], [2.083, 9.771, 7.138]], "In": [[4.758, 7.643, 6.881], [1.134, 3.977, 7.762], [6.074, 8.333, 9.85], [10.456, 2.259, 2.156], [9.818, 8.439, 6.463], [1.622, 6.242, 5.051], [3.259, 2.132, 2.7], [1.006, 10.681, 3.814], [6.33, 1.074, 1.719], [7.044, 10.398, 6.986], [4.424, 10.169, 4.317], [3.698, 5.487, 2.061]], "O": [[5.766, 5.743, 2.402], [0.495, 10.394, 5.987], [1.492, 1.182, 2.114], [10.44, 9.378, 2.696], [9.69, 4.536, 8.117], [2.018, 5.384, 9.124], [3.095, 0.653, 7.818], [3.168, 5.202, 4.048], [5.617, 9.84, 8.532], [0.801, 2.939, 9.724], [7.035, 7.784, 0.902], [7.418, 3.885, 9.944], [7.355, 6.595, 9.447], [8.55, 4.612, 4.163], [0.179, 4.228, 2.268], [0.32, 4.914, 5.959], [3.644, 9.258, 6.047], [8.44, 1.119, 6.011], [10.073, 1.131, 3.825], [6.248, 0.293, 5.015], [10.04, 7.206, 1.168], [2.789, 3.727, 1.308], [6.061, 1.532, 7.562], [8.008, 4.667, 1.646], [4.452, 7.339, 8.933], [5.324, 2.976, 1.928], [0.574, 0.014, 8.724], [7.67, 10.292, 2.363], [2.963, 3.623, 6.63], [10.383, 7.578, 8.601], [5.666, 8.544, 3.84], [2.43, 9.188, 3.049], [4.721, 2.8, 9.306], [1.422, 9.132, 0.417], [2.238, 6.614, 1.066], [8.875, 1.739, 8.706], [10.048, 5.022, 10.661], [0.622, 2.186, 6.834], [9.204, 1.946, 0.576], [5.242, 4.852, 7.639], [5.455, 3.449, 4.639], [7.515, 3.672, 6.607], [4.843, 5.308, 0.008], [6.622, 8.416, 6.626], [8.686, 6.723, 6.052], [8.528, 9.254, 4.956], [5.737, 6.255, 5.348], [4.48, 0.368, 2.431], [2.871, 1.004, 4.558], [3.136, 6.327, 6.568], [0.392, 6.709, 3.5], [1.036, 7.901, 6.299], [4.462, 8.662, 0.626], [3.359, 0.706, 10.562], [8.279, 7.19, 3.162], [6.417, 0.686, 10.496], [9.003, 9.906, 7.775], [7.501, 2.073, 3.22], [2.057, 8.62, 8.758], [9.142, 9.605, 10.709]], "Sn": [[8.265, 0.325, 4.139], [9.607, 5.65, 2.591], [9.105, 4.782, 6.149], [6.81, 5.618, 0.346], [0.056, 9.146, 9.737], [6.751, 4.002, 3.17], [1.034, 7.995, 2.074], [8.737, 8.687, 1.766], [6.432, 3.415, 8.294], [4.784, 0.784, 9.119], [7.186, 7.594, 4.854], [10.023, 0.858, 7.254], [9.486, 3.291, 9.862]], "Zn": [[9.263, 6.204, 9.311], [1.204, 4.697, 0.292], [8.349, 0.534, 10.205], [3.973, 5.404, 8.979], [3.175, 10.145, 1.227], [5.486, 7.98, 2.104], [4.383, 3.345, 0.247], [1.519, 6.874, 7.971], [3.035, 7.814, 10.341], [1.783, 1.309, 9.67], [2.53, 1.835, 6.258], [6.565, 2.164, 5.626]]}}, "run_times": ["r²SCAN response to a field in our DFT code, 4 runs (97 to 102 atoms): 29 to 34 s each on one H100."]}